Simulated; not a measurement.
{"formula": "YCu5", "space_group": "P6/mmm", "property": "electron–phonon coupling and superconductivity", "method": {"name": "Harmonic phonons and their coupling to the electrons by linear response in r²SCAN, without spin–orbit coupling, and then the isotropic Eliashberg equations, with an assumed μ* of 0.13, the conventional value (arXiv:cond-mat/9604124), which we take at the phonons' root mean square energy", "program": "dft", "known_error": "In our tests on 39 superconductors it gave 0.3 to 5.5 times the measured transition temperature, and typically 1.3 times, on 20 its λ was typically 1.5 times the value inferred from experiment, and a few metals that hardly superconduct, or don't, got transitions of up to 12 K."}, "notes": ["The mesh of phonons stands for a supercell 12 Å wide. The electrons' smearing of 0.4 eV, with which the phonons were calculated, can hide a weak charge-density wave. For the sums over the Fermi surface, the phonons and their coupling were interpolated onto a much denser mesh.", "A transition temperature of zero means that none was found down to 0.1 K."], "caution": "Some of these results are doubtful; see the notes after them.", "values": {"electron_phonon_coupling_lambda": 0.25, "lambda_by_the_element_that_moves": {"Y": 0.06, "Cu": 0.19}, "three_lowest_branches_share_of_lambda_percent": 35, "most_strongly_coupled_share_of_the_zone_that_gives_half_of_lambda_percent": 45, "superconducting_temperature_K": 0.0, "superconducting_temperature_at_other_mu_star_K": {"0.10": 0, "0.16": 0}, "superconducting_temperature_anisotropic_K": 0.0, "sommerfeld_coefficient_with_phonon_enhancement_mJ_per_K2_per_mol_of_formula_units": 7.2, "states_of_both_spins_at_fermi_level_per_eV_per_atom": 0.41, "plasma_energy_eV": 6.1, "root_mean_square_fermi_speed_1e6_m_per_s": 0.71, "coupling_weighted_logarithmic_mean_phonon_energy_meV": 14, "coupling_weighted_root_mean_square_phonon_energy_meV": 17, "lambda_times_mean_square_phonon_energy_meV2": 68, "phonon_energy_below_which_half_of_lambda_lies_meV": 14, "highest_phonon_energy_meV": 36}, "structure": {"cell": {"a": 4.998, "c": 4.033}, "sites": [["Y", "1a", 0, 0, 0], ["Cu", "2c", "1/3", "2/3", 0], ["Cu", "3g", 0.5, 0, 0.5]], "relaxed_in": "r²SCAN", "starting_structure": "a measured one from the Crystallography Open Database"}, "ground_state": {"method": "r²SCAN", "program": "dft", "energy_above_hull_meV_per_atom": 0, "magnetic_order": "none"}, "notes_on_the_results": {"notes": ["The density of states is averaged over much less than 0.1 eV, and a mean over that range differs from it.", "With an eighth of the points on the mesh for the Fermi surface, λ comes out within 1%. The full mesh's density of states is within 3% of the converged one. The phonons' own mesh wasn't refined. The phonons were calculated directly at none of the wavevectors that would double the primitive cell, so an instability there could be missed.", "The remaining notes are on the crystal's structure and ground state.", "Learned potentials relaxed some other structures of this formula and put them higher, and DFT didn't calculate them, so one may still be lower."]}, "run_times": {"this_property": ["r²SCAN single point, 2 runs (6 atoms): 4 s (150 k-points) and 10 s (1,200 k-points) on 4 vCPUs (AMD EPYC).", "r²SCAN relaxation (6 atoms, 576 k-points, 2 steps): 9 s on 4 vCPUs (AMD EPYC).", "r²SCAN DFPT electron–phonon coupling with its ground state, Boltzmann resistivity and Eliashberg equations (6 atoms, 9×9×9 k-mesh, 3×3×3 q-mesh, 20×20×20 fine k- and q-mesh): 6.6 min on 60 vCPUs (Intel Xeon).", "Together these used 6.6 vCPU-hours."]}}